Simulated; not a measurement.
{"formula": "ZrZn2Sn", "space_group": "P4/mmm", "property": "optical response and colour of a metal", "method": {"name": "r²SCAN", "program": "dft", "known_error": "In our tests on 21 metals, its reflectance near 633 nm missed the measured one by 4 percentage points in the median, but by 19 to 28 in copper, TiN and AuAl₂, and in an earlier test by 38 in VN."}, "notes": ["The spectrum is that of independent particles, without local fields or spin–orbit coupling. The free electrons' damping isn't calculated, but taken as 0.1 eV. The transitions between bands are smeared by 0.1 eV, and their lifetimes, which would smooth peaks and dips, are left out.", "A reflectance is a flat surface's at normal incidence, and the colour is that of its mirror reflection in daylight. They and ε are means over polarisations. The film is free-standing and has that mean ε, and the sunlight is AM1.5G. The sphere is far smaller than the wavelength, and a value for a range is a mean over photon energy.", "The lowest plasmon is taken as the first energy at which ε₁ rises through zero with an ε₂ under 2, or under 5 if that zero is sharp. The strongest peak of energy loss can lie far higher. Over 8 eV ε₁ often grazes zero, so the plasmon can be many eV wide, and another zero could have counted. Its energy hasn't been tested against measurement."], "structure": {"cell": {"a": 4.169, "c": 4.171}, "sites": [["Zr", "1a", 0, 0, 0], ["Zn", "2e", 0, 0.5, 0.5], ["Sn", "1c", 0.5, 0.5, 0]], "relaxed_in": "r²SCAN", "starting_structure": "a calculated one from the Alexandria database"}, "values": {"unscreened_plasma_energy_of_free_electrons_eV": 5.54, "least_unscreened_plasma_energy_over_polarisations_eV": 5.45, "polarisation_of_plasmon_and_onset": "none, as they are those of the mean ε", "lowest_plasmon_eV": 15.07, "interband_onset_eV": null, "reflectance_percent": {"450 nm": 55, "550 nm": 54, "633 nm": 52, "650 nm": 52}, "permittivity_at_633_nm": {"ε1": 8.6, "ε2": 22}, "interband_ε2": {"0.5 eV": 15, "0.75 eV": 17, "1 eV": 14, "1.25 eV": 12, "1.5 eV": 14, "2 eV": 22, "3 eV": 20, "5 eV": 12}, "colour_CIELAB": {"L*": 78, "a*": -2, "b*": -1, "C*": 2}, "sunlight_absorbed_by_an_opaque_piece_percent": 45, "daylight_through_a_10_nm_film_percent": 18, "width_of_hyperbolic_range_eV": 0.0, "absorption_of_a_small_sphere_in_water_um2_per_um3": {"400 to 700 nm": 11, "700 to 1350 nm": 6.6}, "mean_interband_ε2_from_800_to_2500_nm": 14}, "ground_state": {"method": "r²SCAN", "program": "dft", "energy_above_hull_meV_per_atom": 0, "magnetic_order": "none"}, "notes_on_the_results": {"notes": ["The free electrons' plasma energy is 5.54 eV (5.6 across c and 5.5 along c). The mean ε₁ first rises through zero at 1.22 eV, but with an ε₂ of 14 that is too damped to count as a plasmon. The lowest zero that is sharp, or has little loss, is the plasmon at 15.07 eV.", "Up to 8 eV, the mean ε₂ of the transitions between bands has local peaks of 17 at 0.7 eV and 25 at 2.3 eV. It is already over 1 at 0.3 eV, the lowest energy that is looked at, so no onset is given. A clear window, in which it stays under 1 just above the plasmon, is looked for only where the plasmon lies under 5 eV.", "At 633 nm, depending on the polarisation, it reflects 54% across c and 46% along c, a contrast of 8 points.", "Between 0.5 and 5 eV, a small sphere of it in water absorbs with its most prominent peak at 1.21 eV, where its cross-section for each volume is 9.1 μm² per μm³ and ε is −0.52 + 10i. By 5 eV that cross-section has risen further, to 45. The sphere's plasmon needs ε₁ near −3.5 and a small ε₂.", "From 2.78 eV to 2.86 eV, ε₁ is negative for one polarisation and positive for another. But to count as hyperbolic it has to be larger in size than ε₂ in both, and no such range is 0.05 eV wide. Within that stretch it comes nearest at 2.81 eV, where ε is 0.55 + 20i across c and −0.76 + 26i along c."]}, "run_times": {"this_property": ["r²SCAN single point with independent-particle optics (4 atoms, 864 k-points, 27 empty bands, k·p interpolation between the k-points): 98 s on 4 vCPUs (AMD EPYC)."]}}